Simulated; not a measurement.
{"step": "AlCpCl2* → AlCpCl* + Cl*", "abbreviations": {"Cp": "cyclopentadienyl, C5H5"}, "face": "Al₃Ti(110)", "about": "Part of a network of reactions for the thermal atomic layer deposition of Al3Ti on itself. The slab was cut from the crystal at rev-vdW-DF2's lattice (a = 3.833, c = 8.610 Å), and is 8.1 Å thick, with its lowest 57% of atoms held and Al outermost. In rev-vdW-DF2 it had the lowest surface energy of 23 endings of 9 low-index faces that aren't polar, each in its smallest cell, at chemical potentials midway between those of the film's equilibria with its two neighbouring solids. In rev-vdW-DF2's tests of this slab with Cl, CO and an adatom, a finer k-mesh than the energies' moved an energy of adsorption by up to 0.03 eV (1.9%), a wider cell (where the site was the same) by 0.007 eV (0.5%), and more held layers by 0.07 eV (4.5%), where the percentages are of those energies' mean size.", "method": "Plane-wave PAW DFT in our DFT code. rev-vdW-DF2 made the structures and vibrations, from starts that learned potentials proposed, and r²SCAN+rVV10, optB88-vdW and RPBE are single points on those structures. optB88-vdW is close kin to rev-vdW-DF2, so their agreement shows little, and RPBE has no dispersion, so it binds large fragments too weakly. A star marks what is adsorbed. Each fragment is alone in its cell on a clean face, where a film that grows is crowded and rough. Energies are electronic, with no zero-point energy unless they say so. The slab is Al66Ti18, with its lowest 48 atoms held, in a cell of 1.40 nm² by 25 Å, with a dipole correction. Its k-mesh is 2×2 shifted for structures and 3×3 shifted for energies, which are extrapolated from a Gaussian smearing of 0.2 eV. Each energy had a search for lower electronic states. rev-vdW-DF2's also tested for a magnet, and the other methods have spin only where it found one. Wavenumbers are with the slab held still, so by the reduced mass the stretch of a bond to one of its atoms is too low, by up to about half where that atom is much the lighter. Reactants and products are each at their lowest found, and apart, from runs that aren't among those timed here. Free molecules and solids were relaxed in rev-vdW-DF2 too, in cells and meshes of their own, and each method has one cutoff for them and the slab. Atoms count as bonded within 1.22 times the sum of their covalent radii plus 0.1 Å, and hollows of different stacking aren't told apart.", "search": "The learned potential PET-MAD began 18 scans and 40 guesses with the bonds half made, and refined the lowest, which it also tried at 24 other places. Another learned potential climbed from 32 copies of the lowest tops. DFT tried 3 of the lowest paths, and a lower one may exist. Moves between sites and conformers are taken to be faster than the step. One calculator jumped between all these structures, which is the likely cause of any warning on its trajectory's energy.", "known_errors": ["Against 15 barriers of small molecules on Ru, Rh, Ir and NiAl, derived from measurements (three are those of functionals that match molecular beams, one of them RPBE), the mean absolute error was 0.41 eV (46% of the mean size) in rev-vdW-DF2, 0.50 (55%) in r²SCAN+rVV10, 0.35 (39%) in optB88-vdW and 0.16 (18%) in RPBE. On average rev-vdW-DF2 put the 7 from the gas 0.56 eV (77%) too low, the 5 splittings on the surface 0.29 eV (31%) too low and the 3 recombinations 0.28 eV (22%) too high. In rev-vdW-DF2, 29 differences between them of over 0.2 eV (0.87 on average) were 58% off, and 86% had the right sign. So rev-vdW-DF2 missed our pass mark (0.2 eV and 25%, with differences under 50% off and 85% right in sign). RPBE met it. Trends between faces are barely tested. No measured case had a halogen, a precursor or a large ligand, or was on Mo or a silicide.", "In all 26 whole reactions that were checked against tabulated enthalpies (of metal halides, carbonyls and RuO₄), all four methods put the way from the gaseous precursor to the film too far uphill, by a mean 1.6 to 1.9 eV a molecule (47% to 57% of the mean size). Their spread doesn't show this error, and how it's shared among the steps is unknown.", "A random 162 steps were searched again on PET-MAD alone, about three times as hard and from another seed. In rev-vdW-DF2 its top was over 0.1 eV lower (about 14% of a typical barrier) in 24, and that much higher in 11. Only 10 of the lower ones were converged saddles that lead to the products, and those were at most 0.5 eV lower.", "As a test of the program alone, VASP made r²SCAN+rVV10 single points on the same structures for 1099 steps of smaller fragments without spin. Its barriers differed from our DFT code's by a mean 0.004 eV (0.6% of their mean size), and by at most 0.03."], "outcome": "The top is a saddle that was converged on DFT's forces, with a negative curvature along its mode. DFT relaxations from its two sides gave the structures before and after it. Those could stop at 0.05 eV/Å, so either may be a shelf and no true minimum.", "top_above_the_reactants_eV": {"rev-vdW-DF2": 0.17, "r²SCAN+rVV10": 0.2, "optB88-vdW": 0.17, "RPBE": 0.13, "range": "0.07 eV, 42% of their mean size (0.03 eV without RPBE)"}, "top_above_the_free_molecule_eV": {"rev-vdW-DF2": -2.02, "r²SCAN+rVV10": -1.94, "optB88-vdW": -2.01, "RPBE": -0.77, "range": "1.25 eV, 74% of their mean size (0.08 eV without RPBE)", "signs": "agree"}, "reaction_energy_eV": {"rev-vdW-DF2": 0.2, "r²SCAN+rVV10": 0.2, "optB88-vdW": 0.2, "RPBE": 0.06, "range": "0.14 eV, 85% of their mean size (0.00 eV without RPBE)", "signs": "agree"}, "rates": {"about": "By transition-state theory, at kT/h over the highest in free energy of the top and the two sides, with no tunnelling, diffusion or count of equivalent paths. Where two fragments meet, a constant is per site, and is to be multiplied by both coverages. The adsorbate's atoms vibrate harmonically on a rigid slab, with imaginary modes and those under 50 cm⁻¹ raised to that, which understates the entropy of what is loosely bound.", "°C": [200, 300, 400], "forward": {"rev-vdW-DF2_zero_point_change_to_the_top_eV": -0.01, "rev-vdW-DF2_prefactor_over_the_top_at_300_°C_per_s": "6.1e+12", "log10_rate_constant_per_s": {"rev-vdW-DF2": [11.1, 11.4, 11.6], "r²SCAN+rVV10": [10.8, 11.2, 11.4], "optB88-vdW": [11.1, 11.4, 11.7], "RPBE": [11.6, 11.8, 12.0], "range": [0.8, 0.6, 0.6], "range_without_RPBE": [0.3, 0.2, 0.3]}}, "backward": {"rev-vdW-DF2_zero_point_change_to_the_top_eV": 0.0, "rev-vdW-DF2_prefactor_over_the_top_at_300_°C_per_s": "1.8e+12", "log10_rate_constant_per_s": {"rev-vdW-DF2": [12.6, 12.5, 12.5], "r²SCAN+rVV10": [12.3, 12.3, 12.3], "optB88-vdW": [12.7, 12.6, 12.5], "RPBE": [11.5, 11.7, 11.8], "range": [1.2, 0.9, 0.7], "range_without_RPBE": [0.4, 0.3, 0.2]}}, "from_the_gas": {"about": "Of an ideal gas that is trapped at every collision, and then either leaves or takes this step, on 15 sites a nm².", "collisions_per_site_and_s_at_10_Pa": [6300.0, 5700.0, 5300.0], "log10_chance_per_collision": {"rev-vdW-DF2": [0.0, 0.0, 0.0], "r²SCAN+rVV10": [0.0, 0.0, 0.0], "optB88-vdW": [0.0, 0.0, 0.0], "RPBE": [0.0, 0.0, -0.1], "range": [0.0, 0.0, 0.1], "range_without_RPBE": [0.0, 0.0, 0.0]}}}, "in_rev-vdW-DF2": {"apart": {"AlCpCl2*": "Al to 4 Al and 1 Ti; Cl to 1 Al (×2)", "AlCpCl*": "Al to 4 Al and 1 Ti; Cl to 1 Al", "Cl*": "Cl to 2 Al"}, "along_the_path": {"before": {"eV_against_the_top_on_the_structures_mesh": -0.17, "parting_Al1–Cl12_Å": 2.39, "bonded": "Al to 4 Al and 1 Ti; Cl to 1 Al (×2)"}, "top": {"eV_against_the_top_on_the_structures_mesh": 0.0, "parting_Al1–Cl12_Å": 3.21, "bonded": "Al to 4 Al and 1 Ti; Cl to 2 Al; Cl to 1 Al"}, "after": {"eV_against_the_top_on_the_structures_mesh": -0.03, "parting_Al1–Cl12_Å": 3.56, "bonded": "Al to 4 Al and 1 Ti; Cl to 2 Al; Cl to 1 Al"}}, "at_the_top": {"bonds_to_the_slab_Å": {"Al1–Ti(s)": [2.59], "Al1–Al(s)": [2.83, 2.9, 2.9, 3.03], "Cl12–Al(s)": [2.32, 2.83], "Cl13–Al(s)": [2.44]}, "own_bonds_Å": {"C2–C4": 1.41, "C4–C6": 1.43, "Al1–C8": 2.54, "C6–C8": 1.4, "Al1–C10": 2.13, "C2–C10": 1.44, "C8–C10": 1.45, "Al1–Cl13": 2.35}, "bader_charge_e": -1.51, "bader_charges_e": {"Al1": 0.89, "C2": -0.12, "C4": -0.19, "C6": -0.12, "C8": -0.14, "C10": -0.44, "Cl12": -0.83, "Cl13": -0.87}, "work_function_eV": {"clean": 4.3, "with_it": 4.25}, "d_band_centre_of_the_bonded_atoms_when_clean_eV": 1.23, "largest_move_of_a_slab_atom_Å": 0.12, "wavenumbers_cm-1": "54i 47 62 69 79 89 127 137 153 171 195 204 226 310 382 581 597 743 765 775 818 823 857 874 981 998 1046 1050 1102 1236 1327 1358 1399 1436 3100 3105 3118 3124 3132", "structure_Å": "Al1 0.00 0.00 1.36; C2 -1.60 1.84 2.78; H3 -2.66 1.59 2.80; C4 -1.02 3.07 2.43; H5 -1.56 3.97 2.15; C6 0.39 2.97 2.62; H7 1.10 3.79 2.48; C8 0.69 1.70 3.11; H9 1.67 1.33 3.41; C10 -0.55 0.95 3.19; H11 -0.70 0.05 3.79; Cl12 -2.44 -1.93 2.17; Cl13 1.28 -1.65 2.44; Ti(s) -0.15 0.09 -1.23; Al(s) -1.52 -2.09 0.05; Al(s) 1.24 2.25 0.01; Al(s) 1.28 -2.16 0.06; Al(s) -1.55 2.24 0.04; Al(s) -4.23 -2.09 -0.01"}}, "notes": ["No barrier was sought between the gas and its adsorbed state.", "In optB88-vdW the top lies below the reactants or the products, so the barrier is only the rise to the higher of those."], "run_times": ["a search for a fragment's poses with the learned potential PET-MAD (97 atoms): 812 s on 16 vCPUs (Intel Xeon).", "a search for a step's saddles with the learned potential PET-MAD (97 atoms): 479 s on 16 vCPUs (AMD EPYC).", "rev-vdW-DF2 search for a saddle and its ends in our DFT code, with the learned potential PET-MAD choosing the steps, 2 runs (97 atoms): 184 to 633 s each on 16 vCPUs (AMD EPYC, Intel Xeon).", "rev-vdW-DF2 relaxation of a slab in our DFT code (84 atoms): 22 s on 16 vCPUs (AMD EPYC).", "rev-vdW-DF2 single point on a slab in our DFT code, with a search for lower electronic states, 3 runs (84 to 97 atoms): 16 to 360 s each on 16 vCPUs (AMD EPYC, Intel Xeon).", "r²SCAN+rVV10 single point on a slab in our DFT code, with a search for lower electronic states, 2 runs (84 to 97 atoms): 87 to 134 s each on 16 vCPUs (AMD EPYC).", "optB88-vdW single point on a slab in our DFT code, with a search for lower electronic states, 2 runs (84 to 97 atoms): 23 to 39 s each on 16 vCPUs (AMD EPYC).", "RPBE single point on a slab in our DFT code, with a search for lower electronic states, 2 runs (84 to 97 atoms): 21 to 154 s each on 16 vCPUs (AMD EPYC, Intel Xeon).", "searches for saddles and their ends with a learned potential, and not DFT (97 atoms): 7 s on one shared H100.", "rev-vdW-DF2 force constants of an adsorbate by finite differences in our DFT code, 3 runs (97 atoms): 354 to 1,240 s each on 16 vCPUs (AMD EPYC, Intel Xeon)."]}